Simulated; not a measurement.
{"property": "capture of carriers at a defect's level", "host": "Hf₀.₅Zr₀.₅O₂ in hafnia's polar orthorhombic form, with Hf and Zr in alternate (001) planes", "formula": "HfZrO4", "space_group": "Pc", "defect": "Al on a site of Hf next to Mg on a site of Hf", "symbol": "Al_Hf–Mg_Hf", "level": "(+1/0)", "series": ["Capture at the levels of Al_Hf–Mg_Hf in Hf₀.₅Zr₀.₅O₂ in hafnia's polar orthorhombic form, with Hf and Zr in alternate (001) planes", "Capture at the (+1/0) level of Al_Hf in Hf₀.₅Zr₀.₅O₂ in hafnia's polar orthorhombic form, with Hf and Zr in alternate (001) planes, alone and with a neighbouring defect", "Capture at the (+1/0) level of Mg_Hf in Hf₀.₅Zr₀.₅O₂ in hafnia's polar orthorhombic form, with Hf and Zr in alternate (001) planes, alone and with a neighbouring defect"], "method": "Every value is calculated by DFT, and not measured, in our plane-wave PAW DFT code. Each is under its method's name: the screened hybrid HSE06; DD-r²SCAN, which is r²SCAN with a share of 1/ε∞ = 0.205 of unscreened exact exchange; the middle-range hybrid HISS; or plain r²SCAN, whose gap is too narrow. The cell has 144 sites, on r²SCAN's lattice, with one mean-value k-point and smooth cutoffs centred on 510 eV (HSE06 and HISS) and 540 eV (DD-r²SCAN and r²SCAN). Each charge's start came from a search of many sites, shapes and spins in r²SCAN and HSE06, on an earlier build. HSE06 relaxed those starts. To find two states that a downhill path joins, one charge's structure is then given the other charge and relaxed. Each method relaxed both states at those spins, and followed each along the line through the minima, with closed shells kept unpolarised. Lower electronic states were searched for at both minima's structures, and not at the other points. The points take a looser SCF tolerance than the default, which moved a test's energy by under 0.2 meV. Where the carrier leaves its orbital on the defect, the difference of the two curves is extended as a straight line. Levels have Kumagai and Oba's correction (Phys. Rev. B 89, 195205), and count from that method's own band edges. The ions beyond the cell are added, as a second vibration that a point charge displaces, to the relaxation energies, Huang–Rhys factors, light, barriers and cross-sections. Cross-sections follow Alkauskas, Yan and Van de Walle (Phys. Rev. B 90, 075202), on each method's anharmonic curves. All take HSE06's electron–phonon coupling with the bands within 26 meV of the edge, uncorrected for the cell's charge, and a point charge's Sommerfeld factor at HSE06's harmonic mean mass. That analysis is by our own code. There is no spin–orbit coupling, dispersion term, vibrational entropy or narrowing of the gap by vibrations.", "lab_check": {"result": "This kind missed most of the marks that were set before it was compared with measurements. Only its levels passed. The figures are HSE06's, mostly for Si, Ge and GaN, and no gate oxide or silicon nitride was checked.", "levels": "Passed in HSE06 and DD-r²SCAN, and missed in the other two. 55 of 57 were found, and missed by 0.13 eV on average (10% of the gap), and by up to 0.67. DD-r²SCAN's missed by 0.13, HISS's by 0.18 and r²SCAN's by 0.28. Differences within a host missed by 0.14 eV, which is 90% of their mean size, though those over 0.2 eV had the right sign in 93% of pairs. The only three in oxides (Ga₂O₃ and ZnO) were all about 0.4 eV too shallow (34 to 71% of their depth). HSE06's gaps of GaN and AlN are 8% too narrow, and the other hybrids' 5 to 16% too wide. Oxides' gaps may be further off.", "relaxation_energies": "Missed. 20 were too large by 0.17 eV on average (53% of the measured mean), as an offset and not a factor, and the other hybrids' were larger still. In GaN about 0.07 eV of that comes from how the measured ones are defined. Changes within a host were good to 28%, and those over 0.1 eV had the right sign in 96% of pairs. Ten phonon energies were 37% too low, largely as they leave out the ions beyond the cell.", "light": "Missed. All 16 energies were too low, by 0.45 eV on average (17%; DD-r²SCAN's missed by 12% and HISS's by 11%) and by up to 1.3 in ZnO, though changes over 0.2 eV within a host all had the right sign. Ten widths in GaN were within 11% on average, but their order was unreliable.", "cross_sections": "Missed badly. 30 of 44 got a value. The 16 that release under three times their relaxation energy were off by a median factor of 10, and by up to 10⁵. The other 14 were off by a median factor of about 6,000, and by up to 10¹⁰ or more, nearly all too low, as were all 7 at attractive centres.", "barriers": "Missed. The cross-sections' own had a value for only 11, which missed by 0.02 eV on average, or as much as their size. Of the 16 classical barriers on the curves, 8 were under 0.1 eV, and the rest were 0.12 to 2.3 eV. So a high barrier or a small cross-section here doesn't show that the real capture is slow."}, "known_error": "A random sample, of 69 levels of 25 defects, was repeated in HSE06 in a cell about twice as large, at one k-point. In gaps over 2 eV the levels moved by 0.3% of the gap on average, the relaxation energies by 1.5% of their mean and the barriers by 5% of theirs. In narrower gaps those were 1.3%, 7% and 27%, the last mostly in a few cases. Cross-sections typically moved under twofold, but at worst by over 10⁵ (in Ge). By the later, fuller set of those repeats, about one in nine distances between the minima, and one in seven Huang–Rhys factors, moved by 10% or more. Searching 26 crossings in all coordinates changed their barriers by about 20% of their mean, and lowered 5 by over 0.1 eV. In a small cell, VASP's HSE06 repeated 172 sums of the two relaxation energies to 0.3% of their mean in the wider gaps, and to 0.5% in the narrower. In one more it ended in another electronic state, and was 55% higher. A barrier that rests on an extended curve is rough. Searching 61 defects again, with three times the random moves, found a lower state at 7 of their 183 stable charges (4%).", "definitions": "Q is the mass-weighted distance along the straight line from the higher charge's minimum (x = 0) to the lower's (x = 1). A charge's relaxation energy is its energy at the other's structure above its own minimum. Its phonon energy is from the cell's curvature along Q about that minimum, and its Huang–Rhys factor counts the phonons in its relaxation. A barrier on the curves is the least classical energy at which the two states meet, with the carrier at its band's edge. Tunnelling or a crossing off the line can make a real activation energy far lower, and a repulsive centre's field adds to it. Marcus's is (released − λ)²/4λ, for the mean relaxation energy λ, where the two are within twofold. A capture is inverted if it releases more than the final charge's relaxation energy. Light's energies are vertical ones, between the level and that band's edge. They're given where they lie in the gap and both charges keep the carrier on the defect, and don't show that it glows. A width is at half height, for a Gaussian. It takes one vibration along the line for all those in the cell, and so is narrower than they would give wherever soft and stiff ones both take part. A cross-section is for direct capture by many phonons alone, into one final structure, and is the coefficient over √(3kT/m), with the density-of-states mass. It leaves out capture through excited or hydrogen-like states, other vibrations, Auger capture and light, so a real one can be far larger. The carrier is taken to be in its band, though many oxides trap holes by themselves. A host's atom between the sites, with an empty site beside it, has sometimes just swung aside by about 1 Å, with its bonds whole. A small v is a vacancy.", "notes_with_values_in_HSE06_unless_they_name_another_method": ["In this host HSE06 traps a hole with no defect, about 0.35 eV from its band's edge. So a defect binds one only by as much as its level is deeper than that.", "Some of these results are doubtful; see the notes after them."], "band_gap_eV": {"HSE06": 5.62, "DD-r²SCAN": 6.33, "HISS": 6.49, "r²SCAN": 4.47}, "level_above_valence_band_eV": {"HSE06": 0.79, "DD-r²SCAN": 1.23, "HISS": 1.39, "r²SCAN": 0.08}, "distance_between_the_minima_u½Å": {"HSE06": 2.89, "DD-r²SCAN": 2.93, "HISS": 2.98, "r²SCAN": 2.57}, "longest_move_of_an_atom_Å": {"HSE06": 0.18, "DD-r²SCAN": 0.18, "HISS": 0.2, "r²SCAN": 0.15}, "part_of_each_relaxation_energy_from_ions_beyond_the_cell_eV": 0.29, "states": [{"charge": 1, "net_spin_μB": 2, "structure_in_HSE06": "One O lies between the sites, with 1 O at 1.45 Å, 1 Al at 1.84 Å and 1 Zr at 2.62 Å. One Al lies 0.61 Å from a 7-fold site of Hf, with 5 O at 1.82 to 1.93 Å. One Mg lies on a 7-fold site of Hf, with 6 O at 1.99 to 2.32 Å. A 3-fold site of O is empty, 1.23 Å from the O, 2.50 Å from the Al and 2.34 Å from the Mg. Of the host's other atoms, these have drawn together: O–Hf from 3.44 to 2.62 Å.", "relaxation_is_a_rough_one_from_an_extended_curve_in": "HSE06, DD-r²SCAN and r²SCAN", "relaxation_energy_eV": {"HSE06": 1.26, "DD-r²SCAN": 1.39, "HISS": 1.54, "r²SCAN": 0.83}, "phonon_energy_meV": {"HSE06": 32, "DD-r²SCAN": 33, "HISS": 34, "r²SCAN": 29}, "Huang_Rhys_factor": {"HSE06": 34.0, "DD-r²SCAN": 37.0, "HISS": 41.0, "r²SCAN": 22.0}}, {"charge": 0, "net_spin_μB": 1, "structure_in_HSE06": "One O lies between the sites, with 1 O at 1.45 Å, 1 Al at 1.84 Å and 1 Zr at 2.65 Å. One Al lies 0.63 Å from a 7-fold site of Hf, with 5 O at 1.82 to 1.91 Å. One Mg lies on a 7-fold site of Hf, with 6 O at 2.01 to 2.33 Å. A 3-fold site of O is empty, 1.24 Å from the O, 2.51 Å from the Al and 2.32 Å from the Mg. Of the host's other atoms, these have drawn together: O–Hf from 3.44 to 2.60 Å.", "relaxation_energy_eV": {"HSE06": 1.42, "DD-r²SCAN": 1.48, "HISS": 1.57, "r²SCAN": 1.13}, "phonon_energy_meV": {"HSE06": 36, "DD-r²SCAN": 37, "HISS": 38, "r²SCAN": 36}, "Huang_Rhys_factor": {"HSE06": 35.0, "DD-r²SCAN": 36.0, "HISS": 37.0, "r²SCAN": 27.0}}], "electron_capture": {"reaction": "Al_Hf–Mg_Hf(+1) + e⁻ → Al_Hf–Mg_Hf(0)", "centre": "attractive", "energy_released_eV": {"HSE06": 4.83, "DD-r²SCAN": 5.1, "HISS": 5.1, "r²SCAN": 4.39}, "barrier_rests_on_an_extended_curve_in": "HSE06, DD-r²SCAN, HISS and r²SCAN", "barrier_on_the_curves_eV": {"DD-r²SCAN": "over 2.5", "r²SCAN": "over 2.5"}, "Marcus's_barrier_eV": {"HSE06": 2.27, "DD-r²SCAN": 2.35, "HISS": 2.03, "r²SCAN": "over 2.5"}, "emitted_light_eV": {"HSE06": 3.41, "DD-r²SCAN": 3.62, "HISS": 3.53, "r²SCAN": 3.26}, "its_width_at_0_K_eV": {"HSE06": 0.57, "DD-r²SCAN": 0.58, "HISS": 0.59, "r²SCAN": 0.48}, "doubts_on_the_cross_section": "In HSE06 the capture releases over three times its relaxation energy, where one vibration gives far too little, and other routes usually take over. An attractive centre often captures much faster through its hydrogen-like states.", "direct_multiphonon_cross_section_at_300_K_cm²": {"HSE06": "under 1e-24", "DD-r²SCAN": "under 1e-24", "HISS": "under 1e-24", "r²SCAN": "under 1e-24"}, "in_HSE06": {"coupling_eV_per_u½Å": 0.017, "coupling_taken_at": "Al_Hf–Mg_Hf(+1)", "Sommerfeld_factor_at_300_K": 9.2}}, "hole_capture": {"reaction": "Al_Hf–Mg_Hf(0) + h⁺ → Al_Hf–Mg_Hf(+1)", "centre": "neutral", "energy_released_eV": {"HSE06": 0.79, "DD-r²SCAN": 1.23, "HISS": 1.39, "r²SCAN": 0.08}, "barrier_rests_on_an_extended_curve_in": "HSE06, DD-r²SCAN and r²SCAN", "barrier_on_the_curves_eV": {"HSE06": 0.05, "DD-r²SCAN": 0.01, "HISS": 0.0}, "Marcus's_barrier_eV": {"HSE06": 0.06, "DD-r²SCAN": 0.01, "HISS": 0.0, "r²SCAN": 0.21}, "absorbed_light_that_frees_the_carrier_eV": {"HSE06": 2.21, "DD-r²SCAN": 2.71, "HISS": 2.96, "r²SCAN": 1.21}, "direct_multiphonon_cross_section_at_300_K_cm²": {"HSE06": 3e-15, "DD-r²SCAN": 1.6e-14, "HISS": 1.7e-14, "r²SCAN": 9.4e-18}, "its_range_among_the_hybrids_in_decades": 0.8, "in_HSE06": {"coupling_eV_per_u½Å": 0.028, "coupling_taken_at": "Al_Hf–Mg_Hf(+1)", "Sommerfeld_factor_at_300_K": 1.0, "coefficient_at_300_K_cm³_per_s": 2.2e-08, "cross_section_cm²": {"150 K": 2.8e-15, "450 K": 3.2e-15}, "its_activation_energy_near_300_K_eV": 0.0}}, "agreement_between_methods": {"the_level_lies": {"in the gap's lower half": "HSE06, DD-r²SCAN, HISS and r²SCAN"}, "the_lower_barrier_on_the_curves_is": {"the hole's": "HSE06, DD-r²SCAN, HISS and r²SCAN"}, "the_electron's_capture_is": {"inverted": "HSE06, DD-r²SCAN, HISS and r²SCAN"}, "the_hole's_capture_is": {"not inverted": "HSE06, DD-r²SCAN, HISS and r²SCAN"}, "range_of_λ_among_the_hybrids_as_percent_of_its_mean": 15}, "atoms_in_HSE06": {"orbital_that_takes_the_carrier": "By Löwdin's projections at x = 0.5 and one k-point, which can make like atoms differ, it has 72% on O8 (mostly p), and 3% on the half of the atoms that is furthest from the defect.", "bonds_and_near_distances_that_change_most_Å_from_+1_to_0": ["O8–Hf1 2.361 → 2.134", "Zr3–O8 2.260 → 2.046", "O13–Zr3 2.204 → 2.363", "O11–Mg1 2.130 → 2.285", "Hf1–O14 2.062 → 2.155", "O6–Zr2 2.330 → 2.255"], "columns": "atom | place at x = 0, in Å from the defect's middle | move to x = 1, in Å | moments at x = 0 and 1, in μB | Bader charges likewise", "nearest_atoms": ["O1 | 1.07 0.12 -0.26 | 0.00 0.02 0.01 | 0.01 0.01 | -0.83 -0.83", "Al1 | 0.78 1.87 0.20 | 0.00 0.02 -0.01 | 0.01 0.00 | 2.58 2.58", "Mg1 | -1.82 -1.58 0.48 | -0.09 0.14 -0.06 | 0.01 0.00 | 1.77 1.77", "O2 | 2.51 0.18 -0.46 | 0.00 0.01 0.01 | 0.00 0.00 | -0.77 -0.77", "O3 | -0.44 2.31 1.49 | 0.00 0.01 0.00 | 0.00 0.00 | -1.49 -1.49", "O4 | 1.90 2.66 -1.01 | 0.01 0.01 0.00 | 0.00 0.00 | -1.49 -1.49", "O5 | 2.08 2.50 1.45 | 0.00 0.01 0.00 | 0.01 0.01 | -1.47 -1.48", "O6 | -0.72 2.22 -0.96 | 0.04 0.06 -0.01 | 0.03 0.00 | -1.46 -1.48", "O7 | -3.22 -2.45 1.60 | -0.01 0.02 -0.02 | 0.00 0.00 | -1.42 -1.42", "O8 | -2.53 0.16 -0.42 | -0.07 0.11 -0.01 | 0.83 0.00 | -0.86 -1.42", "O9 | -0.63 -2.56 -0.95 | -0.02 0.02 0.00 | 0.00 0.00 | -1.44 -1.44", "O10 | -1.10 -0.38 2.08 | 0.00 0.00 0.03 | 0.04 0.03 | -1.37 -1.37", "O11 | -0.56 -2.87 1.61 | 0.00 0.01 -0.01 | 0.00 0.00 | -1.41 -1.40", "Zr1 | 0.61 -1.45 -2.31 | -0.01 0.00 0.00 | 0.00 0.00 | 2.74 2.73", "Zr2 | 0.53 3.66 -2.29 | -0.01 -0.01 0.00 | 0.00 0.00 | 2.73 2.73", "Zr3 | -2.05 1.30 -2.31 | -0.04 -0.08 0.14 | 0.00 0.00 | 2.73 2.73", "O12 | -5.22 -0.39 -0.43 | -0.07 -0.01 0.01 | 0.03 0.00 | -1.36 -1.38", "Hf1 | -4.44 1.31 0.34 | 0.10 -0.06 -0.04 | 0.00 0.00 | 2.77 2.77", "O13 | -0.51 2.28 -3.55 | 0.02 0.01 0.00 | 0.00 0.00 | -1.39 -1.38", "O14 | -5.77 2.29 1.58 | 0.01 -0.01 -0.02 | 0.00 0.00 | -1.38 -1.39"]}, "curves_in_HSE06": {"columns": "x | Q in u½Å | the cell's energy in eV above its own minimum, of Al_Hf–Mg_Hf(+1) | of Al_Hf–Mg_Hf(0). Brackets mark a point that the curve leaves out, as one charge's electrons are changing their state there or before it, and a dash one that wasn't obtained.", "points": ["-1.60 | -4.63 | 2.606 | –", "-1.18 | -3.40 | 1.402 | –", "-0.77 | -2.22 | 0.599 | –", "-0.37 | -1.07 | 0.140 | (1.732)", "0.00 | 0.00 | 0.000 | 1.138", "0.25 | 0.72 | 0.064 | 0.662", "0.50 | 1.44 | 0.253 | 0.305", "0.75 | 2.17 | 0.554 | 0.079", "1.00 | 2.89 | (0.871) | 0.000", "1.34 | 3.86 | (1.027) | 0.158", "1.65 | 4.76 | – | 0.623", "1.95 | 5.63 | – | 1.426", "2.25 | 6.49 | – | 2.630"]}, "host_crystal": {"primitive_cell_Å": ["0.0000 5.0511 0.0000", "-0.0077 0.0000 5.0781", "5.2654 0.0000 -0.0080"], "supercell_matrix": [[-2, 1, -1], [1, -2, -1], [-1, -2, 1]], "nearest_image_Å": 12.5, "means_over_directions_in_r²SCAN": {"optical_permittivity": 4.88, "static_permittivity": 23.6, "mean_longitudinal_optical_phonon_meV": 83}, "masses_of_one_band_and_valley_in_HSE06": {"electron": {"density_of_states": 1.8, "harmonic_mean": 1.8}, "hole": {"density_of_states": 2.5, "harmonic_mean": 1.7}}}, "notes_on_the_results": {"notes_with_values_in_HSE06_unless_they_name_another_method": ["In r²SCAN the search's lowest Al_Hf–Mg_Hf(+1) had a net spin of 0 μB, but that method's values here are at HSE06's spin."]}, "run_times": ["HSE06 relaxation and search for lower electronic states in our DFT code, 3 runs (144 atoms): 32 to 40 s each on one H100.", "HSE06 in our DFT code: both charges' relaxations, the points of both curves, and the searches for lower electronic states (144 atoms): 258 s on one H100.", "HSE06 relaxation of the perfect supercell, and band edges in the primitive cell, in our DFT code (144 atoms): 24 s on one H200.", "HSE06 electron–phonon couplings with the band edges in our DFT code (144 atoms): 106 s on one H100.", "DD-r²SCAN in our DFT code: both charges' relaxations, the points of both curves, and the searches for lower electronic states (144 atoms): 386 s on one H100.", "DD-r²SCAN relaxation of the perfect supercell, and band edges in the primitive cell, in our DFT code (144 atoms): 24 s on one H200.", "HISS in our DFT code: both charges' relaxations, the points of both curves, and the searches for lower electronic states (144 atoms): 357 s on one H100.", "HISS relaxation of the perfect supercell, and band edges in the primitive cell, in our DFT code (144 atoms): 34 s on one H200.", "r²SCAN in our DFT code: both charges' relaxations, the points of both curves, and the searches for lower electronic states (144 atoms): 1,208 s on 32 vCPUs (Intel Xeon 6975P-C).", "r²SCAN relaxation of the perfect supercell, and band edges in the primitive cell, in our DFT code (144 atoms): 17 s on 32 vCPUs (AMD EPYC)."]}